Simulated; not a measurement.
{"material": "amorphous Sb₅₃Se₄₇", "family": "infrared chalcogenide glasses", "design": {"base": "Sb", "second": "Se", "second_percent": 47, "third": null, "third_percent": 0, "fourth": null, "fourth_percent": 0}, "nominal_atomic_percent": {"Sb": 53.0, "Se": 47.0}, "method": "One cell of this glass, which learned potentials quenched from the melt and DFT then relaxed. One cell's values scatter about the glass's. The melts were cooled under a load, which was chosen to bring six trial glasses near their measured densities. So fast a quench leaves more disorder than a real glass has, and the composition may really crystallise or unmix. VASP then calculated the cells in r²SCAN+rVV10 at one k-point, without spin. A learned potential proposes how the ions follow a strain or a field, and directions in which it slides are pinned. That can leave one cell's modulus a fifth too high. The moduli are Voigt's averages, an upper bound. Neighbours are counted within 0.4 Å of the sum of their covalent radii but not across four-membered rings, and their means are over the atoms. The mean bond length averages each kind of bond's median. The formation energy is from the elements' crystals and molecules, with no correction. The electrons' responses are plain r²SCAN's. The spectrum is of independent electrons on a finer mesh, with the empty bands raised by HSE06's shift. Tauc's line is fitted where α is 100,000 to 400,000 per cm. The index is at 1550 nm, from that spectrum alone. The index leaves out the defects' absorption, below the Tauc gap or under 0.25 eV in r²SCAN. A nearly gapless cell's index can be a fifth from the others'.", "check_against_measurements": {"summary": "Against measurements on chalcogenide films and glasses, this method's mean error, and its root-mean-square error in a change, were: density 3% low and 4% (32 cases, and 1 with no value); Young's modulus 14% low and 20% (32 cases); index 7% high and 11% (18 cases); dielectric constant κ 4% high and 24% (8 cases, and 2 with no value); Tauc gap 22% low and 29% (27 cases). Over amorphous materials of all sorts, they were 1% high and 2% for 50 bond lengths, and 1% high and 13% for 53 coordination numbers. Between like materials the Tauc gap did no better than predicting no change. There were too few cases to judge dielectric constant κ. No formation energy or thermal conductivity was compared.", "properties": {"density": {"bar": "met", "least_change_taken_as_resolved": "10%"}, "Young's modulus": {"bar": "missed, with an error in a change of 20%, against a bar of 13% and 44% for predicting no change", "least_change_taken_as_resolved": "22%"}, "refractive index": {"bar": "missed, with an error in a change of 11%, against a bar of 3.5% and 22% for predicting no change", "least_change_taken_as_resolved": "13%"}, "mean bond length": {"bar": "missed, with an error in a change of 2.7% among films, against a bar of 2% and 22% for predicting no change", "least_change_taken_as_resolved": "4%"}, "mean coordination number": {"bar": "missed, with an error in a change of 13% (15% among films), against a bar of 10% and 69% for predicting no change", "least_change_taken_as_resolved": "17%"}}, "failed": {"Tauc gap, between like materials": "an error in a change of 29%, against a bar of 9% and 24% for predicting no change"}}, "atoms_in_the_cell": {"Sb": 52, "Se": 46}, "density_g_per_cm3": 5.527, "youngs_modulus_gpa": 22.909, "mean_coordination": 2.653, "mean_bond_length_angstrom": 2.726, "formation_energy_ev_per_atom": -0.101, "refractive_index": 4.473, "tauc_gap_ev": 0.667, "bulk_modulus_gpa": 18.762, "shear_modulus_gpa": 8.835, "electronic_dielectric_constant": 17.213, "hse06_gap_between_levels_at_gamma_ev": 0.623, "failures": [], "structure_from_the_learned_potential": {"cubic_cell_side_angstrom": 14.182, "positions_angstrom": {"Sb": [[3.646, 4.639, 8.559], [11.808, 6.111, 7.127], [9.607, 3.736, 8.752], [1.092, 3.47, 11.558], [5.998, 9.062, 2.574], [10.892, 12.484, 14.06], [4.515, 3.439, 14.009], [12.205, 12.491, 8.434], [5.204, 7.228, 4.764], [6.991, 11.904, 13.0], [3.711, 8.613, 10.011], [4.057, 6.19, 0.729], [6.657, 9.24, 6.87], [0.123, 6.171, 10.939], [2.276, 12.727, 9.481], [13.854, 13.662, 10.538], [0.63, 2.855, 6.722], [7.36, 11.571, 5.332], [3.103, 11.859, 5.03], [8.429, 1.871, 13.133], [1.532, 4.397, 3.294], [1.672, 6.772, 8.549], [14.085, 9.332, 9.571], [9.27, 6.605, 12.792], [10.403, 9.53, 0.509], [12.364, 1.995, 11.127], [12.364, 0.816, 6.828], [11.611, 10.427, 10.55], [7.675, 2.806, 5.134], [7.051, 14.143, 8.942], [0.35, 11.103, 7.305], [4.359, 1.706, 6.695], [13.878, 13.546, 4.805], [1.058, 10.907, 3.168], [1.912, 10.463, 11.285], [10.878, 0.923, 4.333], [4.149, 13.687, 11.461], [8.384, 10.165, 9.068], [7.093, 0.128, 2.135], [14.065, 1.179, 2.511], [12.997, 7.237, 2.961], [6.349, 5.808, 10.663], [13.424, 6.149, 0.273], [8.746, 9.869, 3.293], [5.422, 8.127, 12.305], [7.579, 4.903, 2.408], [4.467, 10.613, 8.137], [0.693, 8.815, 13.648], [3.277, 13.453, 0.844], [2.721, 9.196, 1.494], [11.127, 10.199, 6.125], [11.466, 3.972, 0.856]], "Se": [[8.484, 0.262, 5.0], [3.026, 9.476, 6.105], [5.207, 11.701, 3.538], [13.078, 11.955, 12.435], [10.008, 5.877, 1.957], [7.713, 9.379, 12.47], [1.432, 2.298, 9.219], [6.252, 11.869, 10.171], [7.494, 5.969, 4.825], [11.829, 1.207, 13.438], [10.405, 4.228, 12.585], [8.721, 6.74, 10.223], [5.329, 2.014, 4.269], [11.972, 5.167, 9.511], [12.58, 9.644, 1.951], [11.571, 12.725, 3.606], [3.969, 11.206, 13.91], [0.111, 5.719, 6.544], [3.035, 4.224, 6.066], [5.236, 1.481, 10.199], [4.431, 5.147, 3.074], [9.045, 12.184, 7.581], [1.372, 7.467, 3.347], [2.343, 1.839, 2.871], [1.357, 4.615, 0.686], [10.25, 1.357, 9.653], [10.69, 3.78, 6.365], [6.142, 0.554, 13.84], [13.485, 9.23, 5.771], [13.178, 3.547, 3.663], [5.506, 6.531, 8.269], [10.712, 8.85, 8.369], [3.622, 4.147, 11.664], [6.99, 4.102, 13.413], [2.2, 7.087, 12.428], [8.211, 12.076, 1.322], [0.803, 12.738, 1.308], [9.783, 8.224, 5.059], [2.302, 0.644, 13.022], [6.709, 6.951, 1.011], [1.984, 0.532, 6.405], [9.319, 12.761, 12.007], [9.128, 1.702, 1.49], [7.137, 2.838, 7.648], [11.459, 8.05, 12.667], [5.527, 13.47, 6.947]]}}, "structure_relaxed_by_dft": {"cubic_cell_side_angstrom": 14.412, "positions_angstrom": {"Sb": [[3.645, 4.834, 8.702], [11.952, 6.145, 7.246], [9.843, 3.75, 9.062], [1.232, 3.611, 11.718], [6.195, 9.118, 2.554], [10.532, 12.546, 0.327], [4.583, 3.487, 14.25], [12.517, 12.785, 8.52], [5.379, 7.284, 4.731], [7.007, 11.956, 13.004], [3.691, 8.785, 10.13], [4.182, 6.237, 0.794], [6.89, 9.306, 7.079], [0.228, 6.255, 11.011], [2.265, 12.996, 9.674], [14.122, 13.999, 10.718], [0.792, 2.846, 6.904], [7.52, 11.709, 5.559], [3.143, 11.934, 4.994], [8.263, 1.754, 13.208], [1.462, 4.597, 3.372], [1.664, 6.96, 8.556], [14.245, 9.594, 9.64], [9.517, 6.769, 12.823], [10.454, 9.537, 0.642], [12.629, 2.261, 11.469], [12.595, 0.871, 6.94], [11.883, 10.824, 10.753], [7.738, 2.74, 5.279], [7.242, 14.368, 9.183], [0.375, 11.338, 7.363], [4.505, 1.653, 6.987], [14.11, 13.829, 4.933], [1.109, 11.062, 3.044], [1.864, 10.68, 11.363], [11.055, 0.902, 4.447], [4.143, 13.939, 11.687], [8.645, 10.412, 9.202], [7.266, 0.192, 2.131], [14.199, 1.345, 2.687], [13.261, 7.496, 2.99], [6.456, 5.87, 10.735], [13.669, 6.364, 0.31], [8.89, 9.916, 3.475], [5.412, 8.154, 12.392], [7.803, 4.899, 2.428], [4.538, 10.647, 8.065], [0.678, 9.017, 13.714], [3.183, 13.784, 0.886], [2.775, 9.52, 1.308], [11.247, 10.217, 6.15], [11.766, 4.06, 0.731]], "Se": [[8.611, 0.211, 4.934], [3.081, 9.549, 6.096], [5.402, 11.764, 3.718], [13.297, 12.314, 12.526], [10.21, 5.789, 2.109], [7.688, 9.423, 12.501], [1.466, 2.302, 9.423], [6.336, 12.09, 10.378], [7.627, 5.989, 4.823], [12.438, 1.4, 13.793], [10.605, 4.337, 12.72], [8.841, 6.83, 10.288], [5.365, 1.98, 4.524], [12.051, 5.341, 9.696], [12.726, 9.868, 1.89], [11.827, 12.956, 3.767], [3.93, 11.519, 14.204], [0.052, 5.68, 6.718], [3.095, 4.17, 6.248], [5.4, 1.458, 10.459], [4.43, 5.228, 3.175], [9.27, 12.483, 7.792], [1.391, 7.698, 3.3], [2.259, 2.013, 2.987], [1.324, 4.809, 0.729], [10.623, 1.375, 9.997], [10.713, 3.861, 6.598], [6.158, 0.476, 14.058], [13.696, 9.462, 5.853], [13.316, 3.699, 3.622], [5.603, 6.572, 8.347], [10.901, 9.043, 8.47], [3.778, 4.192, 11.848], [7.071, 4.091, 13.682], [2.186, 7.228, 12.596], [8.161, 12.2, 1.51], [0.749, 13.041, 1.345], [10.12, 8.162, 4.996], [2.286, 0.702, 13.203], [6.859, 6.956, 1.032], [2.134, 0.495, 6.581], [9.402, 12.873, 12.397], [9.392, 1.4, 1.188], [7.34, 2.778, 7.822], [11.564, 8.421, 12.73], [5.706, 13.675, 7.2]]}}, "run_times": ["melt and quench on a learned NEP in LAMMPS, and an anneal on PET-MAD-S 1.6, 6 runs (98 to 102 atoms): 829 to 1,030 s each on 4 vCPUs (AMD EPYC).", "r²SCAN+rVV10 relaxation in VASP, 6 runs (98 to 102 atoms): 392 to 1,081 s each on 16 vCPUs (AMD EPYC, Intel Xeon).", "r²SCAN response to a field in VASP, with no result, 3 runs: 67 to 14,324 s each on 16 vCPUs (AMD EPYC, Intel Xeon).", "r²SCAN+rVV10 elastic constants in VASP, 6 runs (98 to 102 atoms): 808 to 1,235 s each on 16 vCPUs (AMD EPYC, Intel Xeon).", "HSE06 levels in VASP, 4 runs (98 to 102 atoms): 156 to 224 s each on 16 vCPUs (AMD EPYC, Intel Xeon).", "r²SCAN optical spectrum in VASP, 4 runs (98 to 102 atoms): 381 to 644 s each on 16 vCPUs (AMD EPYC, Intel Xeon).", "r²SCAN response to a field in VASP (98 atoms): 3,258 s on 16 vCPUs (AMD EPYC).", "r²SCAN+rVV10 force constants in VASP (98 atoms): 412 s on 16 vCPUs (AMD EPYC)."]}